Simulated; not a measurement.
{"formula": "Ba8NiPdAu2", "space_group": "P2/m", "property": "surface energy and work function", "of": {"face": "(0 1 0)", "terminations": ["Ba2Ni, with Ba2Au at 2.34 Å beneath it as cut", "Ba2Au, with Ba2Pd at 2.41 Å beneath it as cut"]}, "method": {"name": "r²SCAN on a slab", "program": "dft", "known_error": "In our r²SCAN tests, work functions were 0.2 eV too low on average and up to 0.7 (37 faces of 16 crystals), and five elements' mean surface energies within 21% of measurement; compounds' are untested."}, "notes": ["The slab has no spin, so any moment that Ni would take up at the face is left out.", "The surface stress is rough: in our test on one face of a metal, it went from 0.8 to 1.9 N/m with the mesh and the thickness.", "The cut breaks 3.4 Ba–Au (3.27 Å) and 3.4 Ba–Ni (3.13 Å) bonds per nm², for the two new faces together.", "The slab's two sides differ, so its energy and stress are their means, and any pair of numbers is in the order of the terminations.", "The slab is bare and stoichiometric. A learned potential (PET-OMat) chose its cut and starting positions, from which r²SCAN relaxed it, with its middle held. A reconstruction may have been missed, and no other thickness was tried.", "The values leave out spin–orbit coupling."], "values": {"mean_surface_energy_J_per_m2": 0.48, "work_function_eV": [2.25, 2.44], "mean_tensile_surface_stress_averaged_over_directions_N_per_m": 0.2, "outer_atoms_move_out_from_slab_middle_A": [{"Ba": -0.03, "Ni": -0.5}, {"Au": -0.1, "Ba": -0.14}]}, "structure": {"cell": {"a": 7.611, "b": 9.502, "c": 7.669, "beta": 90.23}, "sites": [["Ba", "2m", 0.2818, 0, 0.2973], ["Ba", "2n", 0.2866, 0.5, 0.3021], ["Ba", "4o", 0.2007, 0.245, 0.8137], ["Ni", "1a", 0, 0, 0], ["Pd", "1b", 0, 0.5, 0], ["Au", "2l", 0.5, 0.2481, 0.5]], "relaxed_in": "r²SCAN", "starting_structure": "a calculated one from the Alexandria database", "slab": {"atoms": 24, "thickness_A": 19.0, "surface_cell": {"a": 7.61, "b": 7.67, "gamma": 90.2}}}, "ground_state": {"method": "r²SCAN", "program": "dft", "energy_above_hull_meV_per_atom": 27, "magnetic_order": "none"}, "notes_on_the_results": {"notes": ["Another cut of this face gives 0.48 J/m², as the mean of its two sides.", "Another cut of this face gives 0.51 J/m²."]}, "run_times": {"this_property": ["The learned potential PET-OMat, first guess at the structure, which DFT may not use (12 atoms): 9 s on 4 vCPUs (AMD EPYC).", "The learned potential PET-OMat, screening and relaxations of candidate slabs, 3 runs (at most 112 atoms): from 58 s (1 face) to 3.0 min (14 faces) on 16 vCPUs, summing to 5.4 min.", "r²SCAN relaxation in a fixed cell, 7 runs (cell with vacuum): from 66 s (24 atoms, 25 k-points, 4 steps) to 2.9 min (48 atoms, 12 k-points, 7 steps) on 16 vCPUs (AMD EPYC), summing to 11 min.", "r²SCAN single point, 12 runs: from 38 s (12 atoms, 432 k-points) to 3.5 min (48 atoms, 24 k-points, cell with vacuum) on 16 vCPUs, summing to 18 min.", "Together these used 9.1 vCPU-hours.", "These runs were for 7 cuts of its faces together."]}}